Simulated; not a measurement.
{"property": "capture of carriers at a defect's level", "host": "monoclinic HfO₂", "formula": "HfO2", "space_group": "P2_1/c", "defect": "Tc on a site of Hf", "symbol": "Tc_Hf", "level": "(-1/-2)", "series": ["Capture at the levels of Tc_Hf in monoclinic HfO₂", "Capture at the (-1/-2) level of Tc_Hf in monoclinic HfO₂, alone and with a neighbouring defect", "Capture at the (-1/-2) level of defects on a site of Hf in monoclinic HfO₂", "Capture at the (-1/-2) level of Tc on a cation's site, in several hosts"], "method": "Every value is calculated by DFT, and not measured, in our plane-wave PAW DFT code. Each is under its method's name: the screened hybrid HSE06; DD-r²SCAN, which is r²SCAN with a share of 1/ε∞ = 0.22 of unscreened exact exchange; the middle-range hybrid HISS; or plain r²SCAN, whose gap is too narrow. The cell has 144 sites, on r²SCAN's lattice, with one mean-value k-point and smooth cutoffs centred on 510 eV (HSE06 and HISS) and 540 eV (DD-r²SCAN and r²SCAN). Each charge's start came from a search of many sites, shapes and spins in r²SCAN and HSE06. HSE06 relaxed those starts. To find two states that a downhill path joins, one charge's structure is then given the other charge and relaxed. Each method relaxed both states at those spins, and followed each along the line through the minima, with closed shells kept unpolarised. Lower electronic states were searched for at both minima's structures, and not at the other points. The points take a looser SCF tolerance than the default, which moved a test's energy by under 0.2 meV. Where the carrier leaves its orbital on the defect, the difference of the two curves is extended as a straight line. Levels have Kumagai and Oba's correction (Phys. Rev. B 89, 195205), and count from that method's own band edges. The ions beyond the cell are added, as a second vibration that a point charge displaces, to the relaxation energies, Huang–Rhys factors, light, barriers and cross-sections. Cross-sections follow Alkauskas, Yan and Van de Walle (Phys. Rev. B 90, 075202), on each method's anharmonic curves. All take HSE06's electron–phonon coupling with the bands within 26 meV of the edge, uncorrected for the cell's charge, and a point charge's Sommerfeld factor at HSE06's harmonic mean mass. That analysis is by our own code. There is no spin–orbit coupling, dispersion term, vibrational entropy or narrowing of the gap by vibrations.", "lab_check": {"result": "This kind missed most of the marks that were set before it was compared with measurements. Only its levels passed. The figures are HSE06's, mostly for Si, Ge and GaN, and no gate oxide or silicon nitride was checked.", "levels": "Passed in HSE06 and DD-r²SCAN, and missed in the other two. 55 of 57 were found, and missed by 0.13 eV on average (10% of the gap), and by up to 0.67. DD-r²SCAN's missed by 0.13, HISS's by 0.18 and r²SCAN's by 0.28. Differences within a host missed by 0.14 eV, which is 90% of their mean size, though those over 0.2 eV had the right sign in 93% of pairs. The only three in oxides (Ga₂O₃ and ZnO) were all about 0.4 eV too shallow (34 to 71% of their depth). HSE06's gaps of GaN and AlN are 8% too narrow, and the other hybrids' 5 to 16% too wide. Oxides' gaps may be further off.", "relaxation_energies": "Missed. 20 were too large by 0.17 eV on average (53% of the measured mean), as an offset and not a factor, and the other hybrids' were larger still. In GaN about 0.07 eV of that comes from how the measured ones are defined. Changes within a host were good to 28%, and those over 0.1 eV had the right sign in 96% of pairs. Ten phonon energies were 37% too low, largely as they leave out the ions beyond the cell.", "light": "Missed. All 16 energies were too low, by 0.45 eV on average (17%; DD-r²SCAN's missed by 12% and HISS's by 11%) and by up to 1.3 in ZnO, though changes over 0.2 eV within a host all had the right sign. Ten widths in GaN were within 11% on average, but their order was unreliable.", "cross_sections": "Missed badly. 30 of 44 got a value. The 16 that release under three times their relaxation energy were off by a median factor of 10, and by up to 10⁵. The other 14 were off by a median factor of about 6,000, and by up to 10¹⁰ or more, nearly all too low, as were all 7 at attractive centres.", "barriers": "Missed. The cross-sections' own had a value for only 11, which missed by 0.02 eV on average, or as much as their size. Of the 16 classical barriers on the curves, 8 were under 0.1 eV, and the rest were 0.12 to 2.3 eV. So a high barrier or a small cross-section here doesn't show that the real capture is slow."}, "known_error": "A random sample, of 69 levels of 25 defects, was repeated in HSE06 in a cell about twice as large, at one k-point. In gaps over 2 eV the levels moved by 0.3% of the gap on average, the relaxation energies by 1.5% of their mean and the barriers by 5% of theirs. In narrower gaps those were 1.3%, 7% and 27%, the last mostly in a few cases. Cross-sections typically moved under twofold, but at worst by over 10⁵ (in Ge). By the later, fuller set of those repeats, about one in nine distances between the minima, and one in seven Huang–Rhys factors, moved by 10% or more. Searching 26 crossings in all coordinates changed their barriers by about 20% of their mean, and lowered 5 by over 0.1 eV. In a small cell, VASP's HSE06 repeated 172 sums of the two relaxation energies to 0.3% of their mean in the wider gaps, and to 0.5% in the narrower. In one more it ended in another electronic state, and was 55% higher. A barrier that rests on an extended curve is rough. Searching 47 defects again, with three times the random moves, found a state that was over 0.1 eV lower at 5 of their 154 stable charges (3%), all in oxides.", "definitions": "Q is the mass-weighted distance along the straight line from the higher charge's minimum (x = 0) to the lower's (x = 1). A charge's relaxation energy is its energy at the other's structure above its own minimum. Its phonon energy is from the cell's curvature along Q about that minimum, and its Huang–Rhys factor counts the phonons in its relaxation. A barrier on the curves is the least classical energy at which the two states meet, with the carrier at its band's edge. Tunnelling or a crossing off the line can make a real activation energy far lower, and a repulsive centre's field adds to it. Marcus's is (released − λ)²/4λ, for the mean relaxation energy λ, where the two are within twofold. A capture is inverted if it releases more than the final charge's relaxation energy. Light's energies are vertical ones, between the level and that band's edge. They're given where they lie in the gap and both charges keep the carrier on the defect, and don't show that it glows. A width is at half height, for a Gaussian. It takes one vibration along the line for all those in the cell, and so is narrower than they would give wherever soft and stiff ones both take part. A cross-section is for direct capture by many phonons alone, into one final structure, and is the coefficient over √(3kT/m), with the density-of-states mass. It leaves out capture through excited or hydrogen-like states, other vibrations, Auger capture and light, so a real one can be far larger. The carrier is taken to be in its band, though many oxides trap holes by themselves. A host's atom between the sites, with an empty site beside it, has sometimes just swung aside by about 1 Å, with its bonds whole. A small v is a vacancy.", "notes_with_values_in_HSE06_unless_they_name_another_method": ["In this host HSE06 traps a hole with no defect, about 0.11 eV from its band's edge. So a defect binds one only by as much as its level is deeper than that."], "band_gap_eV": {"HSE06": 5.72, "DD-r²SCAN": 6.58, "HISS": 6.58, "r²SCAN": 4.59}, "level_above_valence_band_eV": {"HSE06": 4.9, "DD-r²SCAN": 5.39, "HISS": 5.55, "r²SCAN": 4.11}, "distance_between_the_minima_u½Å": {"HSE06": 1.74, "DD-r²SCAN": 1.65, "HISS": 1.6, "r²SCAN": 1.74}, "longest_move_of_an_atom_Å": {"HSE06": 0.12, "DD-r²SCAN": 0.12, "HISS": 0.11, "r²SCAN": 0.12}, "part_of_each_relaxation_energy_from_ions_beyond_the_cell_eV": 0.28, "states": [{"charge": -1, "net_spin_μB": 2, "structure_in_HSE06": "One Tc lies on a 7-fold site of Hf, with 6 O at 2.00 to 2.22 Å.", "relaxation_energy_eV": {"HSE06": 0.88, "DD-r²SCAN": 0.92, "HISS": 0.96, "r²SCAN": 0.78}, "phonon_energy_meV": {"HSE06": 41, "DD-r²SCAN": 45, "HISS": 48, "r²SCAN": 38}, "Huang_Rhys_factor": {"HSE06": 18.0, "DD-r²SCAN": 18.0, "HISS": 18.0, "r²SCAN": 17.0}}, {"charge": -2, "net_spin_μB": 1, "structure_in_HSE06": "One Tc lies on a 7-fold site of Hf, with 7 O at 2.07 to 2.66 Å.", "relaxation_energy_eV": {"HSE06": 0.81, "DD-r²SCAN": 0.85, "HISS": 0.91, "r²SCAN": 0.69}, "phonon_energy_meV": {"HSE06": 38, "DD-r²SCAN": 42, "HISS": 45, "r²SCAN": 34}, "Huang_Rhys_factor": {"HSE06": 17.0, "DD-r²SCAN": 17.0, "HISS": 17.0, "r²SCAN": 15.0}}], "electron_capture": {"reaction": "Tc_Hf(-1) + e⁻ → Tc_Hf(-2)", "centre": "repulsive", "energy_released_eV": {"HSE06": 0.82, "DD-r²SCAN": 1.19, "HISS": 1.03, "r²SCAN": 0.48}, "barrier_on_the_curves_eV": {"HSE06": 0.0, "DD-r²SCAN": 0.04, "HISS": 0.0, "r²SCAN": 0.02}, "Marcus's_barrier_eV": {"HSE06": 0.0, "DD-r²SCAN": 0.03, "HISS": 0.0, "r²SCAN": 0.02}, "emitted_light_eV": {"DD-r²SCAN": 0.33, "HISS": 0.12}, "absorbed_light_that_frees_the_carrier_eV": {"HSE06": 1.7, "DD-r²SCAN": 2.1, "HISS": 1.99, "r²SCAN": 1.27}, "direct_multiphonon_cross_section_at_300_K_cm²": {"HSE06": 2.5e-17, "DD-r²SCAN": 1e-17, "HISS": 1.8e-17, "r²SCAN": 1.4e-17}, "its_range_among_the_hybrids_in_decades": 0.4, "in_HSE06": {"coupling_eV_per_u½Å": 0.018, "coupling_taken_at": "Tc_Hf(-2)", "Sommerfeld_factor_at_300_K": 0.009, "coefficient_at_300_K_cm³_per_s": 2.4e-10, "cross_section_cm²": {"150 K": 7e-18, "450 K": 4.1e-17}, "its_activation_energy_near_300_K_eV": 0.04}}, "hole_capture": {"reaction": "Tc_Hf(-2) + h⁺ → Tc_Hf(-1)", "centre": "attractive", "energy_released_eV": {"HSE06": 4.9, "DD-r²SCAN": 5.39, "HISS": 5.55, "r²SCAN": 4.11}, "barrier_rests_on_an_extended_curve_in": "HSE06, DD-r²SCAN, HISS and r²SCAN", "barrier_on_the_curves_eV": {"HSE06": "over 2.5", "DD-r²SCAN": "over 2.5", "HISS": "over 2.5", "r²SCAN": "over 2.5"}, "Marcus's_barrier_eV": {"HSE06": "over 2.5", "DD-r²SCAN": "over 2.5", "HISS": "over 2.5", "r²SCAN": "over 2.5"}, "emitted_light_eV": {"HSE06": 4.02, "DD-r²SCAN": 4.48, "HISS": 4.59, "r²SCAN": 3.32}, "its_width_at_0_K_eV": {"HSE06": 0.52, "DD-r²SCAN": 0.54, "HISS": 0.56, "r²SCAN": 0.49}, "absorbed_light_that_frees_the_carrier_eV": {"HSE06": 5.71, "DD-r²SCAN": 6.25, "HISS": 6.45}, "doubts_on_the_cross_section": "In HSE06 the capture releases over three times its relaxation energy, where one vibration gives far too little, and other routes usually take over. An attractive centre often captures much faster through its hydrogen-like states.", "direct_multiphonon_cross_section_at_300_K_cm²": {"HSE06": "under 1e-24", "DD-r²SCAN": "under 1e-24", "HISS": "under 1e-24", "r²SCAN": "under 1e-24"}, "in_HSE06": {"coupling_eV_per_u½Å": 0.016, "coupling_taken_at": "Tc_Hf(-1)", "Sommerfeld_factor_at_300_K": 30.0}}, "agreement_between_methods": {"the_level_lies": {"in the gap's upper half": "HSE06, DD-r²SCAN, HISS and r²SCAN"}, "the_lower_barrier_on_the_curves_is": {"the electron's": "HSE06, DD-r²SCAN, HISS and r²SCAN"}, "the_electron's_capture_is": {"inverted": "HSE06, DD-r²SCAN and HISS", "not inverted": "r²SCAN"}, "the_hole's_capture_is": {"inverted": "HSE06, DD-r²SCAN, HISS and r²SCAN"}, "range_of_λ_among_the_hybrids_as_percent_of_its_mean": 10}, "atoms_in_HSE06": {"orbital_that_takes_the_carrier": "By Löwdin's projections at x = 0.5 and one k-point, which can make like atoms differ, it has 83% on Tc1 (mostly d), and 1% on the half of the atoms that is furthest from the defect.", "bonds_and_near_distances_that_change_most_Å_from_-1_to_-2": ["O5–Tc1 2.221 → 2.325", "O3–Tc1 2.078 → 2.169", "Hf2–O5 2.235 → 2.165", "O1–Tc1 2.001 → 2.070", "O2–Tc1 2.014 → 2.079", "O4–Hf1 2.227 → 2.173"], "columns": "atom | place at x = 0, in Å from the defect's middle | move to x = 1, in Å | moments at x = 0 and 1, in μB | Bader charges likewise", "nearest_atoms": ["Tc1 | 0.00 0.00 0.00 | 0.07 -0.02 -0.04 | 1.67 0.86 | 1.79 1.35", "O1 | -0.69 -0.73 -1.73 | -0.01 -0.03 -0.08 | 0.06 0.02 | -1.28 -1.30", "O2 | -1.71 1.05 -0.12 | -0.01 -0.01 0.02 | 0.03 0.02 | -1.28 -1.30", "O3 | -1.08 -1.52 0.91 | -0.01 -0.07 -0.01 | 0.04 0.00 | -1.30 -1.31", "O4 | 1.13 1.50 -1.04 | 0.05 0.07 -0.01 | 0.02 0.01 | -1.36 -1.37", "O5 | 0.71 1.35 1.61 | 0.02 0.06 0.05 | 0.03 0.01 | -1.37 -1.38", "O6 | 1.68 -1.20 -0.83 | 0.10 -0.05 -0.05 | 0.03 0.01 | -1.37 -1.38", "O7 | 1.32 -1.23 1.95 | 0.02 0.00 0.01 | 0.04 0.04 | -1.37 -1.38", "Hf1 | 2.25 2.47 0.62 | -0.01 -0.01 0.00 | 0.01 0.00 | 2.77 2.76", "Hf2 | -0.36 2.92 2.79 | 0.01 -0.01 0.00 | 0.00 0.00 | 2.77 2.77"]}, "curves_in_HSE06": {"columns": "x | Q in u½Å | the cell's energy in eV above its own minimum, of Tc_Hf(-1) | of Tc_Hf(-2). Brackets mark a point that the curve leaves out, as one charge's electrons are changing their state there or before it, and a dash one that wasn't obtained.", "points": ["-2.01 | -3.48 | 2.600 | –", "-1.48 | -2.57 | 1.403 | –", "-0.98 | -1.70 | 0.605 | (1.721)", "-0.48 | -0.83 | 0.143 | 1.134", "0.00 | 0.00 | 0.000 | 0.525", "0.25 | 0.43 | 0.038 | 0.297", "0.50 | 0.87 | 0.152 | 0.132", "0.75 | 1.30 | 0.339 | 0.033", "1.00 | 1.74 | 0.598 | 0.000", "1.51 | 2.63 | 1.347 | 0.140", "2.06 | 3.58 | (2.440) | 0.598", "2.63 | 4.56 | – | 1.396", "3.23 | 5.61 | – | 2.594"]}, "host_crystal": {"primitive_cell_Å": ["5.1136 0.0000 -0.0068", "0.0000 5.1816 0.0000", "-0.8647 0.0000 5.2237"], "supercell_matrix": [[-1, 2, -1], [1, 2, 1], [2, -1, -1]], "nearest_image_Å": 12.4, "means_over_directions_in_r²SCAN": {"optical_permittivity": 4.55, "static_permittivity": 17.6, "mean_longitudinal_optical_phonon_meV": 83}, "masses_of_one_band_and_valley_in_HSE06": {"electron": {"density_of_states": 1.6, "harmonic_mean": 1.3}, "hole": {"density_of_states": 3.1, "harmonic_mean": 2.7}}}, "run_times": ["HSE06 relaxation and search for lower electronic states in our DFT code, 3 runs (144 atoms): 60 to 89 s each on one H200.", "HSE06 in our DFT code: both charges' relaxations, the points of both curves, and the searches for lower electronic states (144 atoms): 497 s on one H200.", "HSE06 relaxation of the perfect supercell, and band edges in the primitive cell, in our DFT code (144 atoms): 19 s on one H200.", "HSE06 electron–phonon couplings with the band edges in our DFT code (144 atoms): 264 s on one H200.", "DD-r²SCAN in our DFT code: both charges' relaxations, the points of both curves, and the searches for lower electronic states (144 atoms): 672 s on one H200.", "DD-r²SCAN relaxation of the perfect supercell, and band edges in the primitive cell, in our DFT code (144 atoms): 17 s on one H200.", "HISS in our DFT code: both charges' relaxations, the points of both curves, and the searches for lower electronic states (144 atoms): 592 s on one H200.", "HISS relaxation of the perfect supercell, and band edges in the primitive cell, in our DFT code (144 atoms): 49 s on one H200.", "r²SCAN in our DFT code: both charges' relaxations, the points of both curves, and the searches for lower electronic states (144 atoms): 1,710 s on 32 vCPUs (AMD EPYC).", "r²SCAN relaxation of the perfect supercell, and band edges in the primitive cell, in our DFT code (144 atoms): 20 s on 32 vCPUs (AMD EPYC)."]}